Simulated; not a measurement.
{"material": "amorphous Ge₂₈As₂₇Te₂₆S₁₉", "nominal_atomic_percent": {"As": 27.0, "Ge": 28.0, "S": 19.0, "Te": 26.0}, "how_its_cells_were_made": "A learned potential (a NEP) cooled 6 melts of about 100 atoms (starting temperature 1200 K) at 0.7 K/ps, under 0.3 GPa, and another, PET-MAD, annealed them. VASP, in r²SCAN+rVV10 without spin, then relaxed each glass's atoms and volume at 0 K. The melts were cooled under a load, which was chosen to bring six trial glasses near their measured densities. So fast a quench leaves more disorder than a real glass has, and the composition may really crystallise or unmix.", "cell": "Number 5 of 6. One cell's values scatter about the glass's.", "atoms_in_the_cell": {"As": 26, "Ge": 27, "S": 18, "Te": 25}, "structure": {"method": "A learned potential's quench, last relaxed in r²SCAN+rVV10 by our DFT code.", "cubic_cell_side_angstrom": 13.994, "positions_angstrom": {"As": [[10.99, 13.53, 4.83], [6.97, 10.08, 13.75], [4.47, 1.6, 10.18], [6.17, 8.86, 8.41], [5.41, 3.81, 13.27], [2.85, 2.76, 8.55], [10.18, 4.91, 0.31], [11.87, 10.37, 1.09], [13.33, 10.84, 6.76], [12.21, 0.77, 3.05], [3.15, 13.14, 0.65], [6.26, 3.22, 10.95], [4.28, 10.24, 9.34], [5.99, 5.14, 7.6], [11.09, 11.05, 7.84], [4.67, 7.16, 7.17], [8.71, 8.57, 0.91], [3.2, 1.39, 13.64], [8.85, 0.6, 10.46], [3.79, 5.61, 3.46], [9.24, 12.16, 10.82], [0.96, 5.23, 11.21], [6.93, 13.96, 13.29], [4.43, 3.33, 6.72], [11.06, 2.94, 2.38], [2.72, 5.0, 9.47]], "Ge": [[12.29, 13.91, 9.72], [11.47, 12.66, 11.82], [4.68, 7.67, 4.76], [2.12, 7.39, 12.01], [12.24, 5.5, 5.52], [11.39, 3.42, 10.93], [1.02, 0.63, 12.56], [12.58, 11.64, 4.49], [5.54, 13.07, 1.14], [11.91, 9.85, 9.94], [10.27, 7.55, 9.12], [7.34, 4.72, 2.51], [6.07, 6.15, 12.97], [4.35, 11.03, 7.0], [8.16, 0.97, 2.8], [5.14, 5.11, 9.9], [10.29, 3.85, 8.49], [0.42, 3.51, 0.44], [7.1, 7.19, 2.21], [1.47, 9.54, 0.42], [3.45, 12.18, 12.46], [13.59, 7.52, 2.33], [12.84, 4.07, 3.6], [0.1, 11.56, 1.17], [2.1, 6.79, 7.62], [9.22, 3.69, 3.9], [8.42, 12.02, 13.14]], "S": [[5.41, 7.05, 11.01], [0.36, 5.17, 2.3], [5.59, 4.34, 3.94], [13.69, 13.57, 0.12], [2.06, 4.44, 13.03], [9.95, 9.05, 10.76], [1.84, 8.48, 2.35], [6.83, 8.15, 4.22], [12.86, 10.88, 11.65], [6.32, 11.01, 1.7], [6.57, 10.53, 6.96], [10.38, 0.76, 8.8], [0.49, 12.11, 3.33], [11.57, 9.99, 3.26], [0.22, 8.14, 13.15], [9.16, 5.74, 9.53], [7.21, 3.39, 0.64], [8.44, 1.9, 4.95]], "Te": [[5.62, 0.4, 3.29], [9.63, 5.52, 5.74], [10.56, 12.76, 0.6], [10.63, 6.43, 2.27], [4.77, 7.17, 0.97], [9.12, 12.44, 3.36], [5.76, 12.59, 11.37], [2.41, 4.6, 5.58], [13.62, 7.61, 5.12], [12.91, 4.39, 7.8], [12.89, 7.54, 9.21], [13.91, 1.94, 4.65], [1.81, 12.99, 10.66], [2.51, 2.47, 1.86], [9.99, 1.87, 12.52], [3.93, 13.6, 6.69], [2.05, 8.94, 9.56], [9.8, 8.94, 6.93], [3.71, 9.75, 13.09], [12.2, 5.32, 12.6], [13.73, 2.07, 10.56], [3.16, 9.85, 4.96], [8.63, 6.9, 12.9], [5.98, 0.69, 8.18], [13.78, 13.34, 7.55]]}}, "density": {"method": "The volume that VASP's r²SCAN+rVV10 gave after the learned potential's quench.", "known_error": "It was about 4% under the measured density in 32 chalcogenide glasses and films.", "g_per_cm3": 4.65}, "thermal_conductivity": {"method": "Calculated by the harmonic theory of Allen and Feldman, in r²SCAN+rVV10 without spin, by our plane-wave PAW DFT code. That relaxed the cell's atoms again at its volume, to 0.003 eV/Å, and found its force constants by perturbation theory, at 300 eV and Γ. They were interpolated to 4×4×4 wavevectors, with the long-ranged forces of the Born charges. A mode's diffusivity sums its couplings to the others by the heat flux, and we gave that sum's delta function a Gaussian's standard deviation of 0.46 meV, which is four spacings of the lower half of the modes. The modes have Bose–Einstein statistics, and the structure is frozen at every temperature. Anharmonicity, the long free paths of sound waves, any electrons' heat and a film's interfaces are left out.", "known_error": "It usually reads low, and it failed its check on changes. For about 35 chalcogenide glasses and films at room temperature, it gave a median of about 0.75 of the measured value, and 0.6 to 1.15 for eight in ten. Most bulk selenides read about 0.7, as did Ge₂Sb₂Te₅, the best-measured film, while one laboratory's films and two Te-rich glasses mostly read high. It followed the changes among bulk Ge–Ga–Se glasses, but among like tellurides it did worse than assuming none. Other temperatures are unchecked, and many such glasses soften or crystallise below 600 K.", "at_300_k_w_per_m_k": 0.149, "along_x_y_and_z_at_300_k_w_per_m_k": [0.127, 0.16, 0.161], "by_temperature_w_per_m_k": {"100 K": 0.135, "150 K": 0.143, "200 K": 0.146, "250 K": 0.148, "300 K": 0.149, "400 K": 0.15, "500 K": 0.151, "600 K": 0.151}}, "dielectric_response": {"method": "Perturbation theory in r²SCAN+rVV10 by our DFT code, on one shifted k-point, with the ions' part from the harmonic modes at Γ. One soft mode can dominate that part in a cell.", "known_error": "These weren't checked against measurements, and defect levels in a quenched cell's gap can inflate them. In 99 chalcogenide cells the electronic constant was a median 6% above that of a method in VASP, and the static one 9%. In this cell, the program warned that the k-points may be too few for this response.", "electronic_dielectric_constant": 12.8, "static_dielectric_constant": 19.7, "mean_born_charges_e": {"As": 0.34, "Ge": 2.12, "S": -2.07, "Te": -1.15}}, "run_times": ["r²SCAN+rVV10 relaxation, perturbation theory with a field and Allen–Feldman sums in our DFT code (96 atoms): 702 s on 16 vCPUs (AMD EPYC)."]}